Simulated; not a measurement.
{"formula": "BiRh3O6", "space_group": "Cmmm", "property": "relaxed structure and formation energy", "method": {"name": "r²SCAN", "program": "dft", "known_error": "On oxides and halides in our tests, it missed measured formation enthalpies by 0.07 eV per atom and volumes by 1% on average. Its competing phases and elements may have used any of our builds. Put on one zero, their energies agreed within 0.13 meV per atom in nine of ten, but about one magnetic run in fifty ended in another state."}, "notes": ["A learned potential took the relaxation's first steps, and DFT finished it. No distortion of lower symmetry was looked for, except any that an order of spins or orbitals brings, so the crystal may be unstable against one.", "The values with spin–orbit coupling rest on a further run, with no atom moved. All the others leave it out. In our tests on four compounds of Pb, formation energies lay 0.12 eV per atom below measured enthalpies on average without the coupling, and 0.03 below with it.", "The hull is built from a list of measured and predicted phases of these elements, in the same method. Most of those were relaxed by a learned potential and then loosely by DFT, which in a few left the potential's cell as it was.", "In our tests the cohesive energies of 22 transition metals missed by 0.4 eV per atom on average, and a compound carries its elements' errors in proportion.", "Without spin–orbit coupling, which lowers free atoms of Tl, Pb, Bi and Po, the cohesive energy is too high.", "The states at the Fermi level are averaged over about 0.1 eV.", "A label such as Rh1 counts that element's sites, in the structure's order.", "The formation energy is relative to rhombohedral Bi, fcc Rh and O₂ molecules.", "Our list of phases has no other structure of this formula, so none was compared."], "structure": {"cell": {"a": 7.198, "b": 10.195, "c": 3.208}, "sites": [["Bi", "2a", 0, 0, 0], ["Rh", "2b", 0.5, 0, 0], ["Rh", "4f", 0.25, 0.25, 0.5], ["O", "4j", 0, 0.1657, 0.5], ["O", "8p", 0.2025, 0.3699, 0]], "relaxed_in": "r²SCAN", "before_relaxation": {"source": "a guess, made by putting other elements into another crystal's structure, and relaxing or resizing it with learned potentials", "space_group": "Cmmm", "cell": {"a": 7.162, "b": 10.201, "c": 3.212}, "sites": [["Bi", "2a", 0, 0, 0], ["Rh", "2b", 0.5, 0, 0], ["Rh", "4f", 0.25, 0.25, 0.5], ["O", "4j", 0, 0.1661, 0.5], ["O", "8p", 0.2027, 0.3696, 0]]}}, "values": {"formation_energy_eV_per_atom": -0.999, "energy_above_hull_meV_per_atom": 3, "cohesive_energy_eV_per_atom": 4.56, "band_gap_eV": 0.0, "states_at_fermi_level_per_eV_per_atom": 0.41, "unenhanced_sommerfeld_coefficient_mJ_per_K2_per_mol_of_atoms": 0.96, "density_g_per_cm3": 8.66, "volume_Å3_per_atom": 11.77, "magnetic_order": "none", "formation_energy_with_spin_orbit_eV_per_atom": -0.96, "band_gap_with_spin_orbit_eV": 0.0, "states_at_fermi_level_with_spin_orbit_per_eV_per_atom": 0.41, "dimensions_of_bonding": 3, "is_polar": false, "nearest_neighbours_Å": {"Rh–O": 1.97, "Bi–O": 2.33}, "neighbours": {"Bi": "8 O (4 at 2.33 and 4 at 2.52 Å)", "Rh1": "4 O at 1.97 Å [RhO₄ square, angles 85 to 95°]", "Rh2": "6 O (2 at 1.99 and 4 at 2.05 Å) [RhO₆ octahedron, angles 77 to 103°]", "O1": "2 Rh at 1.99 Å (129° apart) and 2 Bi at 2.33 Å", "O2": "3 Rh (1 at 1.97 and 2 at 2.05 Å) and 1 Bi at 2.52 Å"}, "shortest_distances_of_other_pairs_Å": {"Bi–Bi": 3.21, "Rh–Rh": 3.21, "Bi–Rh": 3.51}, "lowest_mixture_of_other_formulas": [{"formula": "BiRh2O5", "space_group": "Pnma", "share_of_atoms": 0.8, "formation_energy_eV_per_atom": -1.067, "structure_is_by_analogy": true}, {"formula": "Rh2O3", "space_group": "Pbcn", "share_of_atoms": 0.167, "formation_energy_eV_per_atom": -0.894, "structure_is_from": "the Materials Project"}, {"formula": "Rh", "share_of_atoms": 0.033}], "energy_above_that_mixture_meV_per_atom": 3}, "notes_on_the_results": {"notes": ["Through its 8 O, Bi shares edges with 2 Bi and 10 Rh. Through its 4 O, Rh1 shares edges with 2 Bi, and corners with 8 Rh (Rh–O–Rh 122°). Through its 6 O, Rh2 shares edges with 4 Bi and 2 Rh, and corners with 6 Rh (Rh–O–Rh 122 to 129°).", "The relaxed crystal is itself among the listed phases, one built by analogy with a form of BiPd₃O₆.", "No lower state came from starting with parallel or opposed spins."]}, "run_times": {"relaxation_and_ground_state": ["The learned potential PET-MAD, first guess at the structure, which DFT may not use (10 atoms): 9 s on 4 vCPUs (Intel Xeon).", "r²SCAN single point, 14 runs: from 5 s (10 atoms, 144 k-points, light settings) to 33 s (20 atoms, 72 k-points, spin-polarised, light settings) on 4 vCPUs (AMD EPYC), summing to 4.0 min.", "r²SCAN single point, 2 runs (20 atoms, spin-polarised, light settings): 6 s (72 k-points) and 13 s (80 k-points) on 16 vCPUs (AMD EPYC).", "r²SCAN relaxation (10 atoms, 324 k-points, 5 steps): 11 s on 16 vCPUs (AMD EPYC).", "r²SCAN single point with band energies (10 atoms, 384 k-points, bands at 297 k-points): 9 s on 16 vCPUs (AMD EPYC).", "r²SCAN single point with density of states (10 atoms, 150 k-points, 1,200-point k-mesh for the density of states): 8 s on 16 vCPUs (AMD EPYC).", "r²SCAN+SOC single point with density of states (10 atoms, 150 k-points, 1,200-point k-mesh for the density of states): 19 s on 16 vCPUs (AMD EPYC).", "Together these used 34 vCPU-minutes."]}}